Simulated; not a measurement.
{"formula": "CaF2", "space_group": "Fm-3m", "property": "sound speeds, the Debye temperature, and rough estimates of the thermal conductivity", "method": {"name": "Christoffel's equation for sound, starting from the crystal as relaxed in MS2", "program": "VASP 6.6.1", "run_in": "MS2", "by_quantity": ["Debye temperature, longitudinal speed of sound, transverse speed of sound: MS2, from the elastic constants"], "in_general": "The elastic constants, from strained cells in the ground state's own method, give the speeds and the Debye temperature. Cahill's model gives the conductivity of a glass, and Slack's formula a rough one for the crystal, with no scattering calculated and the anharmonicity guessed from Poisson's ratio. In our test on 51 measured crystals, with r²SCAN's elastic constants, Slack's was typically off by a factor of 2.6, either way. The ground state's own program gives the stresses. Our own scripts fit the elastic constants to them, and apply the published formulas."}, "values": {"longitudinal_sound_speed_of_a_polycrystal_in_km/s": 6.69, "shear_sound_speed_of_a_polycrystal_in_km/s": 3.66, "Debye_mean_of_the_sound_speeds_in_km/s": 4.05, "highest_sound_speed_in_any_direction_in_km/s": 7.19, "lowest_sound_speed_in_any_direction_in_km/s": 3.27, "acoustic_impedance_of_a_polycrystal_in_MRayl": 21.5, "Debye_temperature_from_the_elastic_constants_in_K": 507, "least_lattice_thermal_conductivity_at_300_K_by_Cahill's_model_in_W/(m_K)": 1.14, "lattice_thermal_conductivity_at_300_K_by_Slack's_formula_in_W/(m_K)": 14.1}, "structure": {"cell": {"a": 5.448}, "sites": [["Ca", "4a", 0, 0, 0], ["F", "8c", 0.25, 0.25, 0.25]], "relaxed_in": "MS2", "starting_structure": "a measured one from the Crystallography Open Database"}, "notes_on_the_results": {"notes": ["Sound, from the elastic constants by VASP's MS2: in a polycrystal 6.69 km/s lengthwise and 3.66 in shear, from a bulk modulus of 86.3 GPa, a shear modulus of 42.9 GPa and a density of 3.21 g/cm³. Its acoustic impedance is 21.5 MRayl.", "The three waves' speeds in km/s are 7.19, 3.27 and 3.27 along a. Over all directions they range from 3.27 to 7.19.", "Debye temperature: 507 K, from a mean speed of 4.05 km/s, which is over the single crystal's directions and weights the slowest waves most.", "Cahill's model gives 1.14 W/(m K) at 300 K for the conductivity that its lattice would have as a glass, which is roughly the least that it could have.", "Slack's formula gives 14 W/(m K) at 300 K, for 3 atoms in the primitive cell and a Grüneisen parameter of 1.69, which is only guessed from Poisson's ratio, 0.29. No scattering of phonons was calculated."]}, "run_times": {"this_calculation": ["The learned potential PET-OMat, finite-difference Hessian to precondition DFT's relaxation, 2 runs (3 atoms): 10 s each on 4 vCPUs (Intel Xeon).", "VASP, MS2 relaxation in a fixed cell for the elastic constants, 2 runs (3 atoms, 432 k-points, 2 steps): 65 to 67 s each on 4 vCPUs (AMD EPYC).", "Together these used 10 vCPU-minutes."]}}